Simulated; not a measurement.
{"formula": "CoPt2Zn8", "space_group": "Immm", "property": "relaxed structure and formation energy", "method": {"name": "r²SCAN", "program": "our DFT code", "known_error": "On magnetic metals in our tests, it missed measured formation enthalpies by 0.08 eV per atom and volumes by 2% on average. Its competing phases and elements may have used any of our builds. Put on one zero, their energies agreed within 0.13 meV per atom in nine of ten, but about one magnetic run in fifty ended in another state."}, "notes": ["A learned potential took the relaxation's first steps, and DFT finished it. No distortion of lower symmetry was looked for, except any that an order of spins or orbitals brings, so the crystal may be unstable against one.", "The values with spin–orbit coupling rest on a further run, with no atom moved and the spins started along c. All the others leave it out. In our tests on six compounds, our DFT code and VASP differed by 0.01 eV per atom on average in the coupling's effect on the formation energy.", "The hull is built from a list of measured and predicted phases of these elements, in the same method. Most of those were relaxed by a learned potential and then loosely by DFT, which in a few left the potential's cell as it was.", "In our tests the cohesive energies of 22 transition metals missed by 0.4 eV per atom on average, and a compound carries its elements' errors in proportion.", "The states at the Fermi level are averaged over about 0.1 eV.", "A label such as Zn1 counts that element's sites, in the structure's order.", "The formation energy is relative to ferromagnetic fcc Co (lower in r²SCAN than its usual form), fcc Pt and hcp Zn.", "Our list of phases has no other structure of this formula, so none was compared.", "r²SCAN puts the magnetic metals Cr, Fe and Co too low in energy beside many of their compounds, so one that has been made can seem unstable, most of all where that element is among its competing phases. In our tests, the formation energies of CoSb, Co₂P, Zr₂Co, HfCo₂, FeGe, FeSi and Cr₃Si lay about 0.1 to 0.2 eV per atom above measured ones, but those of Pt's alloys with Cr or Fe (CrPt₃, FePt, FePt₃ and Fe₃Pt) lay about as far below.", "r²SCAN can give a metal moments that are too large, or that the real one lacks, and can choose the wrong order."], "values": {"formation_energy_eV_per_atom": -0.298, "energy_above_hull_meV_per_atom": 42, "cohesive_energy_eV_per_atom": 2.83, "band_gap_eV": 0.0, "states_at_fermi_level_per_eV_per_atom": 0.3, "unenhanced_sommerfeld_coefficient_mJ_per_K2_per_mol_of_atoms": 0.7, "density_g_per_cm3": 10.44, "volume_Å3_per_atom": 14.06, "magnetic_order": "antiferromagnetic", "kind_of_order_is_decided_in_this_method": true, "net_moment_μB_per_formula_unit": 0.0, "formation_energy_with_spin_orbit_eV_per_atom": -0.286, "band_gap_with_spin_orbit_eV": 0.0, "states_at_fermi_level_with_spin_orbit_per_eV_per_atom": 0.3, "dimensions_of_bonding": 3, "is_polar": false, "nearest_neighbours_Å": {"Co–Zn": 2.53, "Pt–Zn": 2.58, "Zn–Zn": 2.58}, "neighbours": {"Co": "12 Zn (4 at 2.53, 4 at 2.57 and 4 at 2.96 Å)", "Pt": "10 Zn at 2.58 to 2.66 Å", "Zn1": "7 Zn (4 at 2.58, 1 at 2.59 and 2 at 2.60 Å), 2 Pt at 2.66 Å and 2 Co at 2.96 Å", "Zn2": "2 Co at 2.57 Å, 9 Zn at 2.60 to 3.04 Å and 2 Pt at 2.64 Å", "Zn3": "1 Co at 2.53 Å, 3 Pt (1 at 2.58 and 2 at 2.62 Å) and 7 Zn at 2.58 to 3.08 Å"}, "shortest_distances_of_other_pairs_Å": {"Co–Pt": 3.16}, "lowest_mixture_of_other_formulas": [{"formula": "PtZn3", "space_group": "I4/mmm", "share_of_atoms": 0.654, "formation_energy_eV_per_atom": -0.441, "structure_is_from": "the Materials Project"}, {"formula": "Co2Zn3", "space_group": "P4_132", "share_of_atoms": 0.227, "formation_energy_eV_per_atom": -0.069, "structure_is_from": "our own calculations"}, {"formula": "Pt2Zn11", "space_group": "I-43m", "share_of_atoms": 0.118, "formation_energy_eV_per_atom": -0.306, "structure_is_by_analogy": true}], "energy_above_that_mixture_meV_per_atom": 42}, "structure": {"cell": {"a": 4.144, "b": 6.806, "c": 10.967}, "sites": [["Co", "2a", 0, 0, 0], ["Pt", "4i", 0, 0, 0.288], ["Zn", "4h", 0, 0.19, 0.5], ["Zn", "4j", 0.5, 0, 0.1386], ["Zn", "8l", 0, 0.295, 0.1403]], "relaxed_in": "r²SCAN", "before_relaxation": {"source": "a calculated one from the Alexandria database", "space_group": "Immm", "cell": {"a": 4.194, "b": 6.92, "c": 10.992}, "sites": [["Co", "2a", 0, 0, 0], ["Pt", "4i", 0, 0, 0.2886], ["Zn", "4h", 0, 0.1916, 0.5], ["Zn", "4j", 0.5, 0, 0.1388], ["Zn", "8l", 0, 0.2934, 0.1403]]}}, "run_times": {"relaxation_and_ground_state": ["The learned potential PET-OMat, first guess at the structure, which DFT may not use (11 atoms): 7 s on 4 vCPUs (AMD EPYC).", "Our DFT code, r²SCAN single point, 4 runs (11 atoms): from 8 s (72 k-points, spin-polarised) to 31 s (288 k-points, spin-polarised, light settings) on 4 vCPUs (AMD EPYC), summing to 82 s.", "Our DFT code, r²SCAN single point, 9 runs (spin-polarised): from 12 s (11 atoms, 360 k-points, light settings) to 45 s (22 atoms, 320 k-points) on 16 vCPUs (AMD EPYC), summing to 3.9 min.", "Our DFT code, r²SCAN relaxation, 6 runs (spin-polarised): from 20 s (11 atoms, 288 k-points, 6 steps) to 72 s (22 atoms, 320 k-points, 5 steps) on 16 vCPUs (AMD EPYC), summing to 3.9 min.", "Our DFT code, r²SCAN single point with band energies (22 atoms, 320 k-points, bands at 201 k-points, spin-polarised): 1.8 min on 16 vCPUs (AMD EPYC).", "Our DFT code, r²SCAN single point with density of states (22 atoms, 84 k-points, 672-point k-mesh for the density of states, spin-polarised): 62 s on 16 vCPUs (AMD EPYC).", "Our DFT code, r²SCAN+SOC single point with density of states (22 atoms, 84 k-points, 672-point k-mesh for the density of states): 3.7 min on 16 vCPUs (AMD EPYC).", "Together these used 3.9 vCPU-hours."]}}